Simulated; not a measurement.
{"formula": "YB4", "space_group": "P4/mbm", "property": "dilute substitutional solute", "of": {"solute": "Ni"}, "method": {"name": "r²SCAN supercell, relaxed in a fixed cell and corrected for its strain", "program": "dft", "known_error": "In pure non-magnetic metals, plain r²SCAN missed 22 measured heats of solution by 0.13 eV on average and up to 0.5, 32 changes of volume by 0.6 Å³ and up to 3.8, with transition metals' the worst, and 18 bindings with a vacancy by 0.07 eV and up to 0.2, and all three heats at saturation were 0.3 to 0.7 eV too high; no compound was checked."}, "notes": ["One atom of Ni took the place of one of Y or B in a supercell of 80 atoms that repeats every 10.0 Å, and the atoms were relaxed in the fixed cell. Each of four unlike sites was calculated.", "No site between the atoms was calculated. Each relaxation kept its starting symmetry, so a lower form with less would have been missed. Zero-point motion and the entropy of vibrations are left out.", "An element's sites are numbered in the order in which the structure lists them."], "structure": {"cell": {"a": 7.103, "c": 4.018}, "sites": [["Y", "4g", 0.1819, 0.6819, 0], ["B", "4e", 0, 0, 0.2032], ["B", "4h", 0.4127, 0.9127, 0.5], ["B", "8j", 0.0385, 0.1757, 0.5]], "relaxed_in": "r²SCAN", "starting_structure": "a calculated one from the Materials Project"}, "values": {"replaces": "Y", "heat_of_solution_from_its_element_eV": 1.38, "chemical_potential_of_the_replaced_atom_for_that_heat_from_its_element_eV": -3.23, "replaces_at_saturation": "B", "site_at_saturation": ["B", "8j", 0.0385, 0.1757, 0.5], "heat_of_solution_at_saturation_eV": 2.12, "change_of_volume_Å3_per_solute_atom": -0.6}, "ground_state": {"method": "r²SCAN", "program": "dft", "energy_above_hull_meV_per_atom": 0, "magnetic_order": "none"}, "notes_on_the_results": {"notes": ["Its heat of solution on Y is 1.38 eV, counted from ferromagnetic fcc Ni (space group Fm-3m). That is for the growth of the host that favours the solute most, with a chemical potential, counted from the element at 0 K, of −3.23 eV for Y, in equilibrium with solid YB₁₂ from the Materials Project. It would be 1.42 eV on B3, 1.57 eV on B2 and 2.75 eV on B1, in the growth that favours each. So those differences aren't site preferences. In a growth in which the host is poorest in Y, the Ni prefers the site of Y to that of B3 by 0.67 eV. In a growth in which the host is poorest in B, the Ni prefers the site of B3 to that of Y by 2.44 eV. At saturation the heat on B3 is 2.12 eV, with chemical potentials, counted from the elements at 0 K, of −0.49 eV for Ni and −0.43 eV for B, in equilibrium with solid YNiB₄ from the Materials Project and solid Y₄NiB₁₄ (structure by analogy). That heat depends on how stable solid Y₄NiB₁₄ really is, for which only a predicted structure was used. The higher that is, the less dissolves.", "Relaxing moves the nearest atoms: 18 B by between 0.04 Å inwards and 0.06 Å outwards. By the cell's stress and the host's bulk modulus, each atom of Ni would shrink the crystal by 0.6 Å³, or 6% of a mean atom's volume. The Ni has next to no moment."]}, "run_times": {"this_property": ["Choice of a supercell: 3 s on 16 vCPUs (AMD EPYC).", "r²SCAN single point, 11 runs: from 12 s (20 atoms, 800 k-points) to 3.5 min (80 atoms, 200 k-points) on 16 vCPUs (AMD EPYC), summing to 15 min.", "r²SCAN relaxation in a fixed cell, 16 runs (80 atoms, 3×3×3 k-mesh): from 27 s (4 steps) to 3.4 min (spin-polarised, 14 steps) on 16 vCPUs (AMD EPYC), summing to 21 min.", "Together these used 9.6 vCPU-hours.", "Its runs, timed or not, include those on the perfect crystal, but not any shared ones behind its elements' energies and its competing phases."]}}